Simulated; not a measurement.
{"film": "amorphous In–Ga–Zn oxide (In:Ga:Zn = 1:1:2)", "defect": "one added F", "series": "Added F atoms in amorphous In–Ga–Zn oxide (In:Ga:Zn = 1:1:2), from site to site", "method": "Plane-wave PAW DFT in our DFT code, at the one k-point (¼, ¼, ¼) and at the film's own fixed lattice. r²SCAN found the structures, with the middle of a smooth cutoff at 330 eV in the searches and then at 540 eV. HSE06, DD-PBE0 and HISS are single points at those structures, at 510 eV. DD-PBE0 has 1/ε∞ = 0.28 of exact exchange, by the film's calculated ε∞, and HISS is a double range-separated hybrid. An even number of electrons was relaxed without spin, and then tested for a lower magnetic state in r²SCAN, but not in the hybrids. \"HSE06, relaxed\" is no single point, but has each structure converged again in HSE06. At each charge DFT relaxed starting structures about the site. Where a first round of those gave a form of the wanted sort, with an even number of electrons, a learned potential proposed more. The lowest form of that sort was taken, which needn't be the lowest in the cell. Where hops were searched, it then settled, step by step, into any lower minimum that it reaches with its charge kept, either over less than 0.2 eV or, if that minimum is no hop away, by a way no higher than its lowest hop. The film wasn't annealed about it. Only the ion F⁻ was searched, between the film's atoms or in the place of an O that it pushes out. The first starts lay within about 3.5 Å of the chosen O, and were followed wherever they relaxed to. A formation energy has the Fermi level at the same method's conduction edge, counts F from ½F₂ at rest, and has Kumagai and Oba's correction for a charge's images. The edges are from a 2×2×2 mesh through Γ. Electrons that spread over more than a quarter of the atoms are the band's, and give no value. Atoms' charges and spins, lengths and harmonic wavenumbers are r²SCAN's, the last with all but the defect's own atoms held. A free energy adds the ideal gases, those atoms' modes and an O₂'s spin states, less the chosen O's three modes for each O of the film that those atoms include or replace, and no other change in the film's vibrations or edges. To see whether the glass itself had relaxed, each of r²SCAN's forms was undone and relaxed, which can miss a gain. A form one hop away wasn't, and may include one. It's the end of a hop that was recorded, and others may end lower. In, Ga and Zn count as bonded to O, F or N within 2.65, 2.35 and 2.5 Å, and to Cl within 0.35 more. Two anions are bonded within 2.1 Å, or 2.3 with Cl. A metal's count of O leaves out an added O₂. Its bond to O is broken or made if it passes that length by 0.15 Å on both sides. Coordinates are in Å from the middle of the defect's anions, or from the O that has most of a lone hole, as are a form's distances to the chosen site and to other forms. The film's change leaves out any atom that is added or taken out, with its bonds.", "film's_making": "The film is modelled by 8 cubic, periodic and stoichiometric cells of 162 atoms, with no surface and no hydrogen of their own. A learned potential cooled each from a melt, at 30 K/ps from 1,900 to 700 K, at no pressure. Most compositions were cooled more slowly, but those like this one then tend to crystallise. r²SCAN relaxed the cells to zero pressure, though a cube keeps a shear stress of about 1 GPa, and aged them: it put a vacancy (neutral, and +2) or a proton at each O, or a hydride beside each metal atom, relaxed, undid that and relaxed again, and kept any form that was over 0.04 eV lower with no O–O or metal–metal bond. A wider search can still find lower ones. A sputtered or ALD film isn't made so, and its structure may differ.", "known_errors": "At 30 sites of ten such defects in three compositions, r²SCAN's search was repeated with up to twice the starts and other random shakes. Of their 55 forms, 51 kept their energy within 0.05 eV. The other four differed by 0.3 to 0.5 eV (20 to 35% of r²SCAN's mean gap), two each way, so a search can miss a lower form. In cells four times as large, relaxed again in r²SCAN at the lower cutoff and with no new search, 55 formation energies moved by 0.13 eV, and 39 levels by 0.12 (root mean squares; both about 9% of that gap). Those of charged added O, of two holes and of two trapped electrons moved by up to 0.5. At the same structures, 16 r²SCAN levels differed in VASP by 0.04 eV, and 47 formation energies by 0.08 (root mean squares; 3 and 6% of that gap).", "lab_check": "No energy or level of this defect in an amorphous film was compared with a measurement, so those and their trends with composition are unchecked. In crystals, the enthalpies of making ZnF₂ and GaF₃ from their metals' oxides and F₂, with O₂ given off, were compared with measured ones, at 298 K and with r²SCAN's harmonic modes. HSE06's were 2.5% off (0.05 eV for each F; a root mean square), within our bar of 0.2 eV, r²SCAN's and DD-PBE0's 3%, and HISS's 6%. HSE06's gap of amorphous InGaZnO₄ is 21% under measured ones, and DD-PBE0's and HISS's are 8 to 9% over.", "cell": {"atoms": "In18 Ga18 Zn36 O90", "side_Å": 12.81, "film's_density_g/cm³": 5.67}, "site": "cell 1, site 73, an O that was chosen at random, apart from its cell's others", "cell's_gap_eV": {"r²SCAN": 1.35, "HSE06": 2.51, "DD-PBE0": 3.5, "HISS": 3.42, "HSE06, relaxed": 2.56}, "calculated_static_permittivity_in_the_correction": 11.5, "charges": [{"charge": "−1", "starting_structures": "45", "it_is": "a fluoride ion", "its_anions": [{"atom": "F", "its_metals_(and_how_many_O_each_has)": "In at 2.19 Å (5 O), In at 2.20 Å (5 O), Zn at 2.27 Å (4 O)", "Bader_charge_e": -0.8}], "from_the_chosen_site_Å": 4.36, "film's_change": {"furthest_move": "O by 1.74 Å", "move_over_0.5_Å": "4 O, 3 Zn and 1 In", "bonds_broken": "2 In–O, 1 Ga–O and 2 Zn–O", "bonds_made": "1 In–O, 2 Ga–O and 2 Zn–O"}, "atoms_within_3.5_Å_xyz": "F 0.00 0.00 0.00; In 1.64 -1.19 0.83; In 0.58 2.11 0.26; Zn -1.62 0.48 -1.52; O 2.41 1.04 0.86; O -1.23 2.33 -0.90; O -0.15 -2.53 1.23; O -2.50 -1.19 -0.73; O 0.03 1.75 2.30; Zn -2.02 -1.91 1.13; O -0.41 0.45 -3.01; O 2.81 -0.97 -0.87; O 1.95 2.10 -1.64; Zn -1.61 0.91 2.74; Ga 3.23 0.86 -0.91", "its_own_atoms'_wavenumbers_cm⁻¹": [345, 312, 157], "formation_energy_eV": {"r²SCAN": -3.47, "HSE06": -3.44, "DD-PBE0": -3.89, "HISS": -3.99, "HSE06, relaxed": -3.47}, "of_which_the_images'_correction_in_r²SCAN_eV": 0.09, "to_add_for_a_free_energy_eV": {"against": "1 bar of F₂"}}], "notes": ["At charge −1, this is the form into which it settled while its hops were searched, 0.18 eV under the first search's lowest in r²SCAN."], "note_on_the_runs": "A run of rough relaxations has up to four, with the time of all and the steps of the longest.", "run_times": ["rough r²SCAN relaxations of a search, in our DFT code, 16 runs (162 to 163 atoms): 99 to 3,551 s each on 4 vCPUs (AMD EPYC, AMD EPYC 9755, Intel Xeon).", "relaxations with a learned potential, and not DFT (163 atoms): 5 s on one shared H100.", "r²SCAN relaxation and single point, in our DFT code, 4 runs (162 to 163 atoms): 141 to 1,002 s each on 8 vCPUs (AMD EPYC, Intel Xeon).", "single points in HSE06, DD-PBE0, HISS, with the search for lower states, in our DFT code, 2 runs (163 atoms): 40 to 50 s each on one H100.", "HSE06 relaxation and single point, in our DFT code, 2 runs (163 atoms): 23 to 30 s each on one H100.", "r²SCAN force constants by finite differences, in our DFT code, 3 runs (162 to 163 atoms): 193 to 216 s each on 8 vCPUs (AMD EPYC).", "the molecule F₂ in each method, with its modes, in our DFT code (2 atoms): 385 s on 8 vCPUs (Intel Xeon).", "rough r²SCAN relaxations of a search, in our DFT code (162 atoms): 8 s on one H200.", "r²SCAN relaxation and single point, in our DFT code (162 atoms): 14 s on one H200.", "single points in HSE06, DD-PBE0, HISS, with the search for lower states, in our DFT code (162 atoms): 40 s on one H200.", "HSE06 relaxation and single point, in our DFT code (162 atoms): 21 s on one H200.", "single points in r²SCAN, HSE06, DD-PBE0, HISS, with the search for lower states, in our DFT code (162 atoms): 114 s on one H200.", "single points in HSE06, with the search for lower states, in our DFT code (162 atoms): 39 s on one H200."]}